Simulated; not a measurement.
{"formula": "Ba8PtAg2In", "space_group": "P2/m", "property": "plasma frequency and Fermi velocity", "method": {"name": "r²SCAN", "program": "The DFT code and BoltzTraP2 26.3.1", "known_error": "In our tests on 28 metals, its plasma frequencies missed the measured ones by 13% in the median and were mostly too high, most of all in the magnets Fe and FeSn, at 1.7 and 2.6 times the measured."}, "notes": ["BoltzTraP2 interpolated the bands from 730 irreducible k-points. The sums over the Fermi surface are at 300 K, without spin–orbit coupling. The plasma frequency is Drude's, unscreened. All electrons are taken to have one mean free path λ, which isn't calculated. Correlations that make electrons heavier are left out."], "structure": {"cell": {"a": 7.79, "b": 10.016, "c": 7.966, "beta": 91.08}, "sites": [["Ba", "2m", 0.2629, 0, 0.691], ["Ba", "2n", 0.2761, 0.5, 0.6661], ["Ba", "4o", 0.2172, 0.2247, 0.1731], ["Pt", "1a", 0, 0, 0], ["Ag", "2l", 0.5, 0.2427, 0.5], ["In", "1b", 0, 0.5, 0]], "relaxed_in": "r²SCAN", "starting_structure": "a calculated one from the Alexandria database"}, "values": {"plasma_frequency_eV": 1.73, "rms_fermi_velocity_1e5_m_per_s": 2.51, "resistivity_times_mean_free_path_1e-16_ohm_m2": 44.1, "lowest_plasma_frequency_eV": 1.63, "highest_plasma_frequency_eV": 1.86, "resistivity_times_mean_free_path_along_best_axis_1e-16_ohm_m2": 39.5, "resistivity_times_mean_free_path_along_worst_axis_1e-16_ohm_m2": 47.2}, "ground_state": {"method": "r²SCAN", "program": "dft", "energy_above_hull_meV_per_atom": 93, "magnetic_order": "none"}, "notes_on_the_results": {"notes": ["The plasma frequency is 1.86 eV at 12° from [10−1], 1.69 along b and 1.63 at 11° from [101], with a root mean square of 1.73. On their own k-mesh, these sums have 0.94 states per eV and atom at the Fermi level.", "The resistivity times λ is 39.5 × 10⁻¹⁶ Ω m² at 12° from [10−1], 46.4 at 11° from [101] and 47.2 along b, with a harmonic mean of 44.1."]}, "run_times": {"this_property": ["r²SCAN single point with band energies, 7 runs (12 atoms, 72 k-points): from 11 s (bands at 40 k-points) to 1.8 min (bands at 730 k-points) on 16 vCPUs (Intel Xeon), summing to 6.1 min.", "BoltzTraP2, band interpolation and Boltzmann transport, 4 runs (12 atoms, 7 bands): from 2 s (40 irreducible k-points) to 4 s (730 irreducible k-points) on 4 vCPUs (Intel Xeon), summing to 12 s.", "Together these used 98 vCPU-minutes."]}}